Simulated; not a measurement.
{"step": "Si3H8* → SiH3SiHSiH3* + H*", "covered_by": "Si*, 18 in the cell, or 16.1 a nm²", "face": "CoSi₂(111)", "about": "Part of a network of reactions for the thermal atomic layer deposition of CoSi2 on itself. The slab was cut from the crystal at rev-vdW-DF2's lattice (a = 5.349 Å), and is 10.7 Å thick, with its lowest 50% of atoms held and Si outermost. In rev-vdW-DF2 it had the lowest surface energy of 18 endings of 9 low-index faces that aren't polar, each in its smallest cell, at chemical potentials midway between those of the film's equilibria with its two neighbouring solids. In rev-vdW-DF2's tests of this slab with Cl, CO and an adatom, a finer k-mesh than the energies' moved an energy of adsorption by up to 0.02 eV (1.6%), a wider cell (where the site was the same) by 0.01 eV (1.2%), and more held layers by 0.09 eV (7.5%), where the percentages are of those energies' mean size.", "method": "Plane-wave PAW DFT in our DFT code. rev-vdW-DF2 made the structures and vibrations, from starts that learned potentials proposed, and r²SCAN+rVV10, optB88-vdW and RPBE are single points on those structures. optB88-vdW is close kin to rev-vdW-DF2, so their agreement shows little. RPBE has no dispersion, so it binds large fragments too weakly, to the slab and to each other. A star marks what is adsorbed. Energies are electronic, with no zero-point energy unless they say so. PET-MAD ran with D3 dispersion. The slab is Co36Si72, with its lowest 54 atoms held, in a cell of 1.12 nm² by 32.5 Å, with a dipole correction. Its k-mesh is 2×2 shifted for structures and 3×3 shifted for energies, which are extrapolated from a Gaussian smearing of 0.2 eV. Each energy had a search for lower electronic states. rev-vdW-DF2's also tested for a magnet, and the other methods have spin only where it found one. In a bond or a structure the slab's atoms are marked (s) and the layer's (l), and z is from the slab's highest atom under the layer alone. Atoms count as bonded within 1.22 times the sum of their covalent radii plus 0.1 Å, and hollows of different stacking aren't told apart. Wavenumbers are with the slab held still, so by the reduced mass the stretch of a bond to one of its atoms is too low, by up to about half where that atom is much the lighter. The layer is held still too, so the stretch of a heavy atom's bond to one of its light atoms can be several times too low. The layer serves as the surface. Its atoms stay near their places in the lowest arrangement found in which all touch the slab, and none of the slab's moves by over about 1.8 Å. Each energy is taken against that layer alone. Whatever the equation names is added to the whole layer. Whether such a layer would form, or last at a process's temperature, isn't tested here. Each reactant and product is at its lowest found, in a cell of its own with the whole layer. But Si3H8* was sought by landing the free molecule, so a lower form may lie behind a barrier. A path may pass through such a form, and the values still count from the given one.", "the_layer_alone_in_rev-vdW-DF2": {"copies_by_their_bonds": {"Si to 1 Si": 9, "Si to 1 Co and 3 Si": 9}, "contacts_of_bonding_length_between_copies": {"Si–Si": 27}}, "search": "The learned potential PET-MAD began 18 scans and 40 guesses with the bonds half made, and refined the lowest. DFT tried 2 of its lowest paths, and a lower one may exist. Moves between sites are taken to be faster than the step.", "known_errors": ["Against 15 barriers of small molecules on Ru, Rh, Ir and NiAl, derived from measurements (three are those of functionals that match molecular beams, one of them RPBE), the mean absolute error was 0.41 eV (46% of the mean size) in rev-vdW-DF2, 0.50 (55%) in r²SCAN+rVV10, 0.35 (39%) in optB88-vdW and 0.16 (18%) in RPBE. On average rev-vdW-DF2 put the 7 from the gas 0.56 eV (77%) too low, the 5 splittings on the surface 0.29 eV (31%) too low and the 3 recombinations 0.28 eV (22%) too high. In rev-vdW-DF2, 29 differences between them of over 0.2 eV (0.87 on average) were 58% off, and 86% had the right sign. So rev-vdW-DF2 missed our pass mark (0.2 eV and 25%, with differences under 50% off and 85% right in sign). RPBE met it. Trends between faces are barely tested. No measured case had a halogen, a precursor or a large ligand, or was on Mo or a silicide.", "That check is of clean faces. Among spectators only two values were checked, water's binding among O on Ru and CO's barrier to burning among O on Rh (with 0.44 of a layer, against the measured 0.5), and the mean absolute error was 0.18 eV (20% of the mean size) in rev-vdW-DF2, 0.33 (37%) in r²SCAN+rVV10, 0.18 (21%) in optB88-vdW and 0.27 (30%) in RPBE. These are too few for a pass.", "A lower arrangement may exist. A fragment that is no step's reactant has seldom had such a start.", "Of 161 random states and tops on covered faces, a search twice as long from another seed found one lower by over 0.1 eV for 29 (18%), by 1.12 eV at most, and only a higher one for 25. It found one for 1 of the 2 that had none.", "In 14 random cases with no spin in the narrower cells, VASP's r²SCAN+rVV10 gave the saddles' heights over their two ends within 0.008 eV of this program's on average (1.0% of their mean size), and 0.04 eV at worst."], "outcome": "The top is a saddle that was converged on DFT's forces, with a negative curvature along its mode. DFT relaxations from its two sides gave the structures before and after it. Those could stop at 0.05 eV/Å, so either may be a shelf and no true minimum.", "top_above_the_reactants_eV": {"covered": {"rev-vdW-DF2": 0.52, "r²SCAN+rVV10": 0.45, "optB88-vdW": 0.59, "RPBE": 0.66, "range": "0.21 eV, 38% of their mean size (0.14 eV without RPBE)"}}, "top_above_the_free_molecule_eV": {"covered": {"rev-vdW-DF2": 0.03, "r²SCAN+rVV10": -0.03, "optB88-vdW": 0.0, "RPBE": 0.94, "range": "0.97 eV, 388% of their mean size (0.06 eV without RPBE)", "signs": "too near zero to tell"}}, "top_above_the_products_eV": {"covered": {"rev-vdW-DF2": 1.5, "r²SCAN+rVV10": 1.67, "optB88-vdW": 1.56, "RPBE": 1.53, "range": "0.17 eV, 11% of their mean size (0.17 eV without RPBE)"}}, "reaction_energy_eV": {"covered": {"rev-vdW-DF2": -0.98, "r²SCAN+rVV10": -1.22, "optB88-vdW": -0.97, "RPBE": -0.87, "range": "0.35 eV, 35% of their mean size (0.25 eV without RPBE)", "signs": "agree"}, "clean": {"rev-vdW-DF2": -1.51, "r²SCAN+rVV10": -2.09, "optB88-vdW": -1.13, "RPBE": -1.25}}, "rates": {"about": "By transition-state theory, at kT/h over the highest in free energy of the top and the two sides, with no tunnelling, diffusion or count of equivalent paths. Where two fragments meet, a constant is per site, and is to be multiplied by both coverages. The adsorbate's atoms vibrate harmonically on a rigid slab, with imaginary modes and those under 50 cm⁻¹ raised to that, which understates the entropy of what is loosely bound. They leave out the layer's own vibrations and the entropy of its arrangements.", "°C": [200, 300, 400], "forward": {"rev-vdW-DF2_zero_point_change_to_the_top_eV": -0.1, "rev-vdW-DF2_prefactor_over_the_top_at_300_°C_per_s": "1.3e+12", "log10_rate_constant_per_s": {"rev-vdW-DF2": [7.6, 8.4, 9.0], "r²SCAN+rVV10": [8.3, 9.0, 9.5], "optB88-vdW": [6.8, 7.8, 8.5], "RPBE": [6.1, 7.2, 8.0], "range": [2.2, 1.8, 1.5], "range_without_RPBE": [1.5, 1.2, 1.0]}}, "backward": {"rev-vdW-DF2_zero_point_change_to_the_top_eV": -0.1, "rev-vdW-DF2_prefactor_over_the_top_at_300_°C_per_s": "8.6e+12", "log10_rate_constant_per_s": {"rev-vdW-DF2": [-2.0, 0.6, 2.5], "r²SCAN+rVV10": [-3.9, -0.9, 1.2], "optB88-vdW": [-2.7, 0.1, 2.0], "RPBE": [-2.4, 0.3, 2.2], "range": [1.9, 1.5, 1.3], "range_without_RPBE": [1.9, 1.5, 1.3]}}, "from_the_gas": {"about": "Of an ideal gas that is trapped at every collision, and then either leaves or takes this step, on 15 sites a nm².", "collisions_per_site_and_s_at_10_Pa": [8400.0, 7600.0, 7000.0], "log10_chance_per_collision": {"rev-vdW-DF2": [-4.2, -4.1, -4.0], "r²SCAN+rVV10": [-3.6, -3.6, -3.6], "optB88-vdW": [-3.9, -3.9, -3.8], "RPBE": [-13.8, -12.0, -10.8], "range": [10.2, 8.4, 7.2], "range_without_RPBE": [0.6, 0.5, 0.4]}}}, "in_rev-vdW-DF2": {"apart": {"Si3H8*": "no bond to the slab", "H*": "H to 1 Si", "SiH3SiHSiH3*": "Si to 1 Si"}, "along_the_path": {"before": {"eV_against_the_top_on_the_structures_mesh": -0.5, "parting_Si5–H6_Å": 1.5, "bonded": "no bond to the slab"}, "top": {"eV_against_the_top_on_the_structures_mesh": 0.0, "parting_Si5–H6_Å": 1.73, "bonded": "Si to 1 Si; H to 1 Si"}, "after": {"eV_against_the_top_on_the_structures_mesh": -1.43, "parting_Si5–H6_Å": 3.93, "bonded": "Si to 1 Si; H to 1 Si"}}, "at_the_top": {"bonds_to_the_slab_Å": {"Si5–Si(l)": [2.81], "H6–Si(l)": [1.78]}, "own_bonds_Å": {"Si1–H2": 1.5, "Si1–H3": 1.5, "Si1–H4": 1.49, "Si1–Si5": 2.36, "Si5–H6": 1.73, "Si5–H7": 1.51, "Si5–Si8": 2.35, "Si8–H9": 1.5, "Si8–H10": 1.5, "Si8–H11": 1.49}, "bader_charge_e": -0.21, "bader_charges_e": {"Si1": 1.95, "Si5": 0.83, "Si8": 1.97}, "work_function_eV": {"the_layer_alone": 5.13, "with_it": 4.93}, "wavenumbers_cm-1": "429i 34 38 61 86 93 119 155 181 224 382 404 408 460 496 522 558 655 671 816 838 888 896 901 907 1138 2015 2113 2121 2130 2135 2144 2151", "structure_Å": "Si1 0.00 0.00 5.76; H2 -1.26 0.61 5.22; H3 -0.05 0.00 7.26; H4 0.09 -1.41 5.29; Si5 1.88 1.26 5.10; H6 3.11 1.33 3.89; H7 2.94 0.62 5.97; Si8 1.58 3.43 5.97; H9 1.22 3.28 7.41; H10 0.45 4.12 5.26; H11 2.82 4.25 5.86; Si(l) 0.60 1.46 2.60; Si(l) 4.23 1.47 2.51"}}, "notes": ["On the clean face's lowest proposed path DFT found no saddle, as it only falls towards the products, so there is no top to compare.", "Si3H8* is taken as it lands from the gas, with no full bond from its Si to the slab. A form with one may be much lower, and may be the one in which it lands on another face.", "In RPBE the reactant lies above the free molecule at this structure, so barriers and rates from that state mean little there."], "doubts": ["Some of these results are doubtful; see the notes after them."], "notes_on_the_results": {"doubts": ["SiH3SiHSiH3* on the clean face is 0.40 eV higher in rev-vdW-DF2 in the lowest pose found with no bond past the usual limit.", "In rev-vdW-DF2 1 of 6 starts of SiH3SiHSiH3* on the clean face didn't stay as they were. The lowest of those became SiH3SiHSiH2* + H*, 0.01 eV below the given state, which may be short-lived."]}, "run_times": ["a search for a fragment's layers with the learned potential PET-MAD (134 atoms): 4,875 s on 16 vCPUs (AMD EPYC).", "anneals by molecular dynamics, and relaxations with a learned potential, and not DFT (126 atoms): 145 s on one shared H100.", "relaxations with a learned potential, and not DFT (126 atoms): 2 s on one shared H100.", "rev-vdW-DF2 relaxation of a slab in our DFT code, 2 runs (126 atoms): 55 to 87 s each on 16 vCPUs (AMD EPYC).", "rev-vdW-DF2 single point on a slab in our DFT code, with a search for lower electronic states, 4 runs (126 to 137 atoms): 41 to 482 s each on 16 vCPUs (AMD EPYC).", "a search for a fragment's poses with the learned potential PET-MAD (137 atoms): 1,101 s on 16 vCPUs (AMD EPYC).", "a search for a step's saddles with the learned potential PET-MAD (137 atoms): 2,369 s on 16 vCPUs (AMD EPYC).", "rev-vdW-DF2 search for a saddle and its ends in our DFT code, with the learned potential PET-MAD choosing the steps (137 atoms): 938 s on 16 vCPUs (AMD EPYC).", "r²SCAN+rVV10 single point on a slab in our DFT code, with a search for lower electronic states, 2 runs (126 to 137 atoms): 258 to 698 s each on 16 vCPUs (AMD EPYC, Intel Xeon).", "optB88-vdW single point on a slab in our DFT code, with a search for lower electronic states, 2 runs (126 to 137 atoms): 83 to 293 s each on 16 vCPUs (AMD EPYC, Intel Xeon).", "RPBE single point on a slab in our DFT code, with a search for lower electronic states, 2 runs (126 to 137 atoms): 68 to 268 s each on 16 vCPUs (AMD EPYC, Intel Xeon).", "rev-vdW-DF2 force constants of an adsorbate by finite differences in our DFT code, 2 runs (137 atoms): 544 to 1,764 s each on 16 vCPUs (AMD EPYC, Intel Xeon)."]}